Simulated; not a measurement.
{"formula": "MgNi2In", "space_group": "Fm-3m", "property": "orbital make-up of the electronic states", "method": {"name": "r²SCAN, with Löwdin's projections of the states", "program": "our DFT code", "known_error": "In our tests on 61 crystals, our DFT code and VASP agreed within 0.05 eV on a centre and 1 point on a share nine times in ten, but another choice of orbitals often changes a share by 10 to 60% of itself, and typically moves a centre by 0.1 eV, or by 0.3 for an early metal's d and 0.7 for a metal's p."}, "notes": ["Our DFT code projects the states on free atoms' orbitals, made orthogonal by Löwdin's method, and our own script averages over energy, so counts and shares are approximate.", "A shell's centre is the mean energy of the middle 80% of its filled states, over all its element's atoms, and its marks are the means around their 10% and 90% points. Its count includes its share of the bonds, so a formally empty shell has one too.", "Energies are from the Fermi level, and states are counted down to −12 eV, or −17 for In 5s and In 5p. A shell may have gaps between its marks, so its centre is a mean and needn't be a level. Weight in a distant band can pull a mark far out, and the centre too.", "Densities of states are of both spins, and are converged to about 5%, except beside narrow peaks and in dips. Those at the Fermi level are averaged over about 0.1 eV, so beside a steep edge they take in its tail.", "The rest of the states lies in shells that aren't named, such as most elements' outer s, or in no orbital, as between the atoms. Most metals' empty p shells aren't projected on, so their neighbours' counts and shares take in part of that weight.", "These states are calculated without spin–orbit coupling, which would split In 5p."], "values": {"filled_shells": {"Ni 3d": {"electrons_per_atom": 9.0, "centre_eV": -1.67, "lower_mark_eV": -2.8, "upper_mark_eV": -0.9}, "In 5s": {"electrons_per_atom": 1.4, "centre_eV": -6.58, "lower_mark_eV": -8.6, "upper_mark_eV": -3.4}, "In 5p": {"electrons_per_atom": 3.0, "centre_eV": -3.4, "lower_mark_eV": -6.1, "upper_mark_eV": -1.0}}, "states_at_the_fermi_level_per_eV_per_atom": 0.57, "mean_states_per_eV_per_atom_in_ranges_from_the_fermi_level": {"−1.5 to 0 eV": 1.52, "−0.3 to 0 eV": 0.76, "0 to 0.3 eV": 0.48, "0 to 1.5 eV": 0.34}, "shares_at_the_fermi_level_percent": {"Ni 3d": 64, "In 5p": 20, "In 5s": 3, "the rest": 13}, "states_at_the_fermi_level_per_eV_per_atom_of_its_element": {"Ni 3d": 0.73, "In 5s": 0.063, "In 5p": 0.46}}, "structure": {"cell": {"a": 6.118}, "sites": [["Mg", "4a", 0, 0, 0], ["Ni", "8c", 0.25, 0.25, 0.25], ["In", "4b", 0.5, 0.5, 0.5]], "relaxed_in": "r²SCAN", "starting_structure": "a calculated one from the Materials Project"}, "ground_state": {"method": "r²SCAN", "program": "our DFT code", "energy_above_hull_meV_per_atom": 15, "magnetic_order": "none"}, "notes_on_the_results": {"notes": ["Within 1.5 eV of the Fermi level the density of states, per eV and atom and averaged over about 0.1 eV, is highest (4.33) at −1.35 eV. It stays above half of that from −1.78 to −1.07 eV. Within 1.5 eV of the Fermi level it is lowest (0.22) at the upper end of that range."]}, "run_times": {"this_property": ["Our DFT code, r²SCAN single point with density of states (4 atoms, 10×10×10 k-mesh, 19×19×19 k-mesh for the density of states): 6 s on 4 vCPUs (AMD EPYC)."]}}